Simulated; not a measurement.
{"title": "On CaF₂(111), one Ca atom takes 2 CH₃ in exchange for the surface's halide", "sort": "ligand exchange", "process": "A model of a step in thermal atomic layer etching. Materials and reagents are varied systematically, so this pair needn't be a known or workable etch.", "surface": "CaF₂(111). The reacting atom is one of the top Ca atoms, chosen for its low coordination. It starts with 7 F as neighbours, of which no F is terminal.", "notation": "Each energy is that of its equation's right side less the left, so it's negative where energy is released. What isn't in square brackets is a gas.", "series": [{"series": "On fluorides and fluorinated surfaces, a metal atom takes 2 CH₃ in exchange for the surface's halide", "what_changes": "the surface", "here": "CaF₂(111)"}, {"series": "On the (111) face of a fluorite difluoride, a metal atom takes 2 CH₃ in exchange for the surface's halide", "what_changes": "the compound", "here": "CaF₂"}, {"series": "On CaF₂(111), one Ca atom takes 2 of an anionic ligand in exchange for the surface's halide", "what_changes": "the ligand", "here": "CH₃"}, {"series": "On CaF₂(111), one Ca atom takes one CH₃ after another", "what_changes": "their number", "here": 2}, {"series": "On fluorides and fluorinated surfaces, a metal atom takes as many CH₃ as its valence", "what_changes": "the surface", "here": "CaF₂(111)"}], "method": {"slab": "The slab was cut from the crystal, at r²SCAN+rVV10's lattice, as a stoichiometric and nonpolar one whose ending the learned potential PET-MAD chose. Both its sides were relaxed in r²SCAN+rVV10 before its lowest atoms were held. For this record DFT relaxed all but the 24 held atoms of the slab's 108 (Ca₃₆F₇₂), in a periodic cell of 13.27 by 13.27 Å at 60° (1.52 nm²) that is 27.5 Å high.", "dft": "Plane-wave PAW DFT in our DFT code, with a cutoff of 570 eV (around which the plane waves fade out), the Γ point alone, Gaussian smearing of 0.02 eV and a dipole correction. Each gas is one molecule in a box, at the same cutoff. Structures were converged on r²SCAN+rVV10's own forces, to 0.03 eV/Å unless a doubt says otherwise, by our optimiser, in which a learned potential only chooses the next point. Each energy is then a single point with a search for lower electronic states, magnetic ones included. The values in HSE06-D3(BJ), rev-vdW-DF2, RPBE and ωB97M-V are such single points on r²SCAN+rVV10's structures, and not those methods' own minima or saddles. RPBE has no dispersion term, so can put a state that dispersion binds, as it does a large adsorbed molecule, far too high.", "search": "Each changed surface was searched with the potential PET-MAD-S 1.6, learned from r²SCAN without spin, with D3(BJ) added, in 144 to 480 relaxations from random starts, short hot dynamics, ligands placed anew and hops of anions. Only forms in which every ligand is whole and bonded to the reacting atom, and no other metal atom has moved by over 1.6 Å, were counted. Those counts include a deeper search, from new starts and with more moves of anions, for the surface with 2 CH₃ on its Ca atom and 2 F fewer and the surface without its Ca atom and 2 F. The vacancy was also searched without the limit on moves, which gained 0.1 eV at most. Molecules' shapes and spins were searched with the learned potential OrbMol-v2. DFT relaxed the lowest one or few of each, and its own lowest is given. A lower form may exist.", "crystal": "The bulk crystal is CaF₂ in the space group Fm-3m, relaxed in r²SCAN+rVV10, with a 7×7×7 mesh of k-points."}, "known_errors": ["This sort missed our check against the temperatures at which chlorosilanes and TiCl₄ begin to etch fluoride powders, which tests only an order. Over 17 cases, the energy of an atom's whole removal from one flat face in r²SCAN+rVV10 put 28 of 38 like pairs (74%) in the measured order, where the mark was 75% and chance gives 50%. Those cases rest on seven slabs, and no other ligand or sort of surface was tested.", "A search with twice the effort and another seed led DFT to a form of one of the changed surfaces over 0.1 eV lower in 11 of 46 repeated cases (by up to 1.33 eV). Those repeats were made without any deeper search. On halides, slabs with 1.5 to 2.1 times the atoms changed 12 cases' energies by 0.076 eV on average (2.1% of their mean size), and by at most 0.22. VASP, on the same structures and where it found the same total moments, changed 26 cases' energies by 0.035 eV on average (1.3% of their mean size), and by at most 0.18. A finer k-mesh changed 24 cases' energies by 0.007 eV on average (0.2% of their mean size), and by at most 0.08.", "With two or more ligands on the atom, one search alone can miss a far lower form. ", "Molecules and crystals passed our check of the changes between like cases, against measured or tabulated enthalpies, which include the vibrations that these energies lack. r²SCAN+rVV10's mean errors, with their shares of the enthalpies' mean size, were 0.17 eV (5%) for 19 sublimations of halides, 0.10 eV (9%) for 13 gaseous dimers and adducts, 0.31 eV (33%) for 9 gas reactions that each exchange two to four F for Cl (half of it from InF₃ alone) and 0.33 eV (35%) for 4 reactions that form gaseous acetylacetonates. In the first two groups its values mostly lie above the enthalpies. On r²SCAN+rVV10's structures the four shares were 4, 8, 50 and 52% in HSE06-D3(BJ); 11, 10, 39 and 46% in rev-vdW-DF2; 43, 42, 41 and 53% in RPBE; 4, 5, 35 and 24% in ωB97M-V.", "Energies are electronic ones, extrapolated to no smearing, with no zero-point, thermal or entropy terms and no spin–orbit coupling. They hold for this slab and coverage, and the slab's size wasn't varied for this case.", "These are differences between minima. No barrier was calculated, nor any decomposition of the ligands, and each gas is the one written molecule, though some would condense or form larger ones."], "values": [{"quantity": "energy to take up the last ligand from its acid", "definition": "[the surface with 1 CH₃ on its Ca atom and 1 F fewer] + CH₄ → [the surface with 2 CH₃ on its Ca atom and 2 F fewer] + HF", "eV": {"r²SCAN+rVV10": 3.23, "HSE06-D3(BJ)": 3.07, "rev-vdW-DF2": 3.16, "RPBE": 3.25, "ωB97M-V": 3.15}, "agreement": "The 4 methods with dispersion agree on the sign, and span 0.16 eV, or 5% of r²SCAN+rVV10's value. RPBE, without dispersion, has the same sign as r²SCAN+rVV10."}, {"quantity": "energy for the atom to leave with its ligands", "definition": "[the surface with 2 CH₃ on its Ca atom and 2 F fewer] → [the surface without its Ca atom and 2 F] + Ca(CH₃)₂", "eV": {"r²SCAN+rVV10": 5.73, "HSE06-D3(BJ)": 5.67, "rev-vdW-DF2": 5.09, "RPBE": 3.67, "ωB97M-V": 5.76}, "agreement": "The 4 methods with dispersion agree on the sign, and span 0.67 eV, or 12% of r²SCAN+rVV10's value. RPBE, without dispersion, has the same sign as r²SCAN+rVV10."}, {"quantity": "energy for the atom to leave as its plain halide", "definition": "[the starting surface] → [the surface without its Ca atom and 2 F] + CaF₂", "eV": {"r²SCAN+rVV10": 6.55, "HSE06-D3(BJ)": 6.46, "rev-vdW-DF2": 5.92, "RPBE": 4.75, "ωB97M-V": 6.66}, "agreement": "The 4 methods with dispersion agree on the sign, and span 0.74 eV, or 11% of r²SCAN+rVV10's value. RPBE, without dispersion, has the same sign as r²SCAN+rVV10."}, {"quantity": "energy of the whole removal from this site", "definition": "[the starting surface] + 2 CH₄ → [the surface without its Ca atom and 2 F] + Ca(CH₃)₂ + 2 HF", "eV": {"r²SCAN+rVV10": 12.17, "HSE06-D3(BJ)": 11.8, "rev-vdW-DF2": 11.4, "RPBE": 10.13, "ωB97M-V": 12.06}, "agreement": "The 4 methods with dispersion agree on the sign, and span 0.77 eV, or 6% of r²SCAN+rVV10's value. RPBE, without dispersion, has the same sign as r²SCAN+rVV10."}, {"quantity": "energy of the whole removal from the bulk crystal", "definition": "[one Ca atom's share of the bulk crystal] + 2 CH₄ → Ca(CH₃)₂ + 2 HF", "eV": {"r²SCAN+rVV10": 10.23, "HSE06-D3(BJ)": 9.91, "rev-vdW-DF2": 9.6, "RPBE": 8.58, "ωB97M-V": 10.0}, "agreement": "The 4 methods with dispersion agree on the sign, and span 0.63 eV, or 6% of r²SCAN+rVV10's value. RPBE, without dispersion, has the same sign as r²SCAN+rVV10."}, {"quantity": "energy to take up the last ligand from another reagent", "definition": "[the surface with 1 CH₃ on its Ca atom and 1 F fewer] + Al(CH₃)₃ → [the surface with 2 CH₃ on its Ca atom and 2 F fewer] + AlF(CH₃)₂", "eV": {"r²SCAN+rVV10": 1.06, "HSE06-D3(BJ)": 1.03, "rev-vdW-DF2": 1.05, "RPBE": 1.19, "ωB97M-V": 1.04}, "agreement": "The 4 methods with dispersion agree on the sign, and span 0.03 eV, or 3% of r²SCAN+rVV10's value. RPBE, without dispersion, has the same sign as r²SCAN+rVV10."}, {"quantity": "energy of the whole removal from this site by that reagent", "definition": "[the starting surface] + 2 Al(CH₃)₃ → [the surface without its Ca atom and 2 F] + Ca(CH₃)₂ + 2 AlF(CH₃)₂", "eV": {"r²SCAN+rVV10": 7.83, "HSE06-D3(BJ)": 7.72, "rev-vdW-DF2": 7.19, "RPBE": 6.01, "ωB97M-V": 7.83}, "agreement": "The 4 methods with dispersion agree on the sign, and span 0.64 eV, or 8% of r²SCAN+rVV10's value. RPBE, without dispersion, has the same sign as r²SCAN+rVV10."}], "notes": ["In the search for the surface with 2 CH₃ on its Ca atom and 2 F fewer, the learned potential met a form 2.82 eV below its own lowest, in which a ligand broke up or bonded to another atom than a metal's, and which DFT didn't calculate. That potential is unreliable where electrons pass to such a metal: it put a hydride on ZrF₄ 2.2 eV lower with its H moved to an F, which in r²SCAN+rVV10 is 2.7 eV higher.", "With 2 CH₃, a form with a ligand on a neighbouring atom may lie lower."], "states": {"about": "All of these are r²SCAN+rVV10's, unless a key names another method. An atom's number is its place in the cell, and a bonded neighbour is any atom within about 1.3 times the sum of the covalent radii. A slab's gap and edges are those of the whole thin slab at its k-points, surface states and underside included, so they aren't the material's own. Where a molecule has no bound empty level, its LUMO is a state of its box. The dipole is the whole cell's, and is positive where its positive end is on top. Numbers differ from state to state. Positions are those of the reacting atom, its ligands and their bonded neighbours, or of the atoms around a vacancy, with the vacuum along +z.", "each": [{"state": "the starting surface", "formula": "Ca₃₆F₇₂", "bonded_neighbours_Å": {"Ca16": "F64 2.33, F96 2.35, F65 2.35, F86 2.35, F84 2.35, F67 2.35, F87 2.35"}, "bonds_that_tie_it_to_the_surface_Å": {"Ca16": [2.33, 2.35, 2.35, 2.35, 2.35, 2.35, 2.35]}, "bader_charges_e": {"Ca16": 1.7}, "gap_eV": {"r²SCAN+rVV10": 7.54, "HSE06-D3(BJ)": 8.63}, "band_edges_from_the_vacuum_eV": {"r²SCAN+rVV10": {"highest_filled": -8.5, "lowest_empty": -0.96}, "HSE06-D3(BJ)": {"highest_filled": -9.56, "lowest_empty": -0.93}}, "dipole_e_Å": 0.03, "positions_Å": "Ca16 9.95 9.58 13.05; F64 9.95 9.58 10.71; F65 7.74 9.58 12.25; F67 11.06 7.66 12.26; F84 11.06 11.49 12.26; F86 8.85 7.66 13.84; F87 12.16 9.58 13.84; F96 8.85 11.49 13.85"}, {"state": "the surface with 1 CH₃ on its Ca atom and 1 F fewer", "formula": "Ca₃₆CH₃F₇₁", "bonded_neighbours_Å": {"Ca16": "F64 2.34, F84 2.34, F67 2.34, F65 2.34, F95 2.34, F86 2.35, C108 2.71"}, "bonds_that_tie_it_to_the_surface_Å": {"Ca16": [2.34, 2.34, 2.34, 2.34, 2.34, 2.35]}, "ligands'_bonds_to_metal_atoms_Å": ["CH₃: C108–Ca16 2.71, C108–Ca24 2.71, C108–Ca34 2.70"], "rise_from_its_starting_place_Å": 0.0, "bader_charges_e": {"Ca16": 1.68, "C108": -0.61, "sum over the ligands": -0.78}, "gap_eV": {"r²SCAN+rVV10": 4.5, "HSE06-D3(BJ)": 5.12}, "dipole_e_Å": -0.05}, {"state": "the surface with 2 CH₃ on its Ca atom and 2 F fewer", "formula": "Ca₃₆C₂H₆F₇₀", "other_starts_relaxed_by_dft_lie_higher_by_eV": [0.0], "bonded_neighbours_Å": {"Ca16": "F84 2.33, F65 2.33, F67 2.33, F86 2.34, F64 2.34, C111 2.72, C107 2.73"}, "bonds_that_tie_it_to_the_surface_Å": {"Ca16": [2.33, 2.33, 2.33, 2.34, 2.34]}, "ligands'_bonds_to_metal_atoms_Å": ["CH₃: C107–Ca16 2.73, C107–Ca24 2.70, C107–Ca34 2.71", "CH₃: C111–Ca16 2.72, C111–Ca33 2.71, C111–Ca36 2.70"], "rise_from_its_starting_place_Å": 0.01, "bader_charges_e": {"Ca16": 1.66, "C107": -0.6, "C111": -0.6, "sum over the ligands": -1.56}, "gap_eV": {"r²SCAN+rVV10": 4.45, "HSE06-D3(BJ)": 5.06}, "band_edges_from_the_vacuum_eV": {"r²SCAN+rVV10": {"highest_filled": -5.57, "lowest_empty": -1.12}, "HSE06-D3(BJ)": {"highest_filled": -6.15, "lowest_empty": -1.09}}, "dipole_e_Å": -0.14, "positions_Å": "Ca16 9.94 9.57 13.05; Ca24 13.28 7.64 13.04; Ca33 9.96 13.41 13.05; Ca34 13.27 11.50 13.05; Ca36 6.61 11.49 13.04; F64 9.95 9.57 10.71; F65 7.75 9.60 12.27; F67 11.08 7.68 12.27; F84 11.04 11.46 12.28; F86 8.84 7.65 13.83; C107 12.19 9.56 14.60; H108 11.92 10.50 15.12; H109 11.53 8.83 15.10; H110 13.18 9.33 15.05; C111 8.82 11.51 14.60; H112 8.49 10.57 15.10; H113 9.77 11.72 15.12; H114 8.14 12.26 15.05"}, {"state": "CH₄", "formula": "CH₄", "bonded_neighbours_Å": {"H1": "C2 1.09"}, "bader_charges_e": {"H1": -0.01, "C2": 0.02}}, {"state": "HF", "formula": "HF", "bonded_neighbours_Å": {"H1": "F2 0.92"}, "bader_charges_e": {"H1": 0.72, "F2": -0.72}}, {"state": "the surface without its Ca atom and 2 F", "formula": "Ca₃₅F₇₀", "other_starts_relaxed_by_dft_lie_higher_by_eV": [0.26, 0.45], "bonded_neighbours_Å": {"F64": "Ca30 2.25, Ca35 2.25, Ca14 2.38", "F63": "Ca14 2.24, Ca31 2.25, Ca15 2.25", "F66": "Ca21 2.21, Ca23 2.29, Ca15 2.33", "F83": "Ca32 2.21, Ca33 2.29, Ca31 2.33", "F93": "Ca33 2.21, Ca23 2.21", "Ca23": "F93 2.21, F66 2.29, F84 2.37, F37 2.38, F44 2.39, F48 2.43, F86 2.49", "Ca33": "F93 2.21, F83 2.29, F85 2.37, F72 2.38, F44 2.39, F70 2.43, F92 2.49", "Ca35": "F71 2.22, F64 2.25, F74 2.26, F87 2.30, F78 2.31, F90 2.33"}, "gap_eV": {"r²SCAN+rVV10": 6.36, "HSE06-D3(BJ)": 7.39}, "dipole_e_Å": 0.2, "positions_Å": "Ca23 -0.04 7.70 13.10; Ca33 -0.04 11.45 13.10; Ca35 6.43 11.42 12.96; F63 9.95 9.58 10.56; F64 7.56 9.57 12.35; F66 -2.18 7.48 12.32; F83 -2.18 11.68 12.31; F93 -0.58 9.58 14.14"}, {"state": "Ca(CH₃)₂", "formula": "CaC₂H₆", "bonded_neighbours_Å": {"Ca1": "C6 2.37, C2 2.37"}, "bader_charges_e": {"Ca1": 1.51, "C2": -0.58, "C6": -0.58}, "homo_lumo_gap_eV": {"r²SCAN+rVV10": 2.66, "HSE06-D3(BJ)": 3.04}, "positions_Å": "Ca1 7.91 9.30 9.11; C2 8.37 10.82 7.35; H3 7.47 11.32 6.96; H4 9.08 11.63 7.57; H5 8.79 10.28 6.50; C6 7.64 6.96 8.81; H7 8.58 6.40 8.89; H8 6.93 6.45 9.48; H9 7.27 6.76 7.79"}, {"state": "CaF₂", "formula": "CaF₂", "bonded_neighbours_Å": {"Ca1": "F3 1.98, F2 1.98"}, "bader_charges_e": {"Ca1": 1.65, "F3": -0.82}}, {"state": "Al(CH₃)₃", "formula": "AlC₃H₉", "bonded_neighbours_Å": {"Al1": "C2 1.95, C10 1.95, C6 1.95"}, "bader_charges_e": {"Al1": 2.35, "C10": -0.75}}, {"state": "AlF(CH₃)₂", "formula": "AlC₂H₆F", "bonded_neighbours_Å": {"Al1": "F2 1.66, C3 1.94, C7 1.94"}, "bader_charges_e": {"Al1": 2.41, "F2": -0.89, "C7": -0.77}}]}, "run_times": ["r²SCAN+rVV10 relaxation in our DFT code, with the learned potential PET-MAD choosing the steps, 10 runs (105 to 114 atoms): 29 to 158 s each on 16 vCPUs (AMD EPYC, Intel Xeon).", "r²SCAN+rVV10 single point in our DFT code, with a search for lower electronic states, 10 runs (105 to 114 atoms): 48 to 90 s each on 16 vCPUs (AMD EPYC, Intel Xeon).", "search for low forms with the learned potential PET-MAD and D3(BJ), 7 runs (105 to 114 atoms): 1,068 to 4,688 s each on 16 vCPUs (AMD EPYC).", "search for low forms with the learned potential PET-MAD and D3(BJ) (108 atoms): 2,636 s on 32 vCPUs (AMD EPYC).", "rev-vdW-DF2 single point in our DFT code, with a search for lower electronic states, 5 runs (105 to 114 atoms): 33 to 168 s each on 16 vCPUs (AMD EPYC, Intel Xeon).", "RPBE single point in our DFT code, with a search for lower electronic states, 5 runs (105 to 114 atoms): 28 to 44 s each on 16 vCPUs (AMD EPYC).", "HSE06-D3(BJ) single point in our DFT code, with a search for lower electronic states, 2 runs (108 to 111 atoms): 13 to 17 s each on one H100.", "ωB97M-V single point in our DFT code, with a search for lower electronic states, 4 runs (105 to 111 atoms): 31 to 43 s each on one H200.", "HSE06-D3(BJ) single point in our DFT code, with a search for lower electronic states (114 atoms): 421 s on 16 vCPUs (Intel Xeon).", "ωB97M-V single point in our DFT code, with a search for lower electronic states (114 atoms): 1,104 s on 16 vCPUs (AMD EPYC).", "search for a molecule's low forms with the learned potential OrbMol-v2, 6 runs (2 to 13 atoms): 8 to 21 s each on 8 vCPUs (AMD EPYC).", "r²SCAN+rVV10 relaxation of a molecule in our DFT code, with the learned potential OrbMol-v2 choosing the steps, 6 runs (2 to 13 atoms): 12 to 28 s each on 16 vCPUs (AMD EPYC).", "r²SCAN+rVV10 single point of a molecule in our DFT code, with a search for lower electronic states, 6 runs (2 to 13 atoms): 32 to 51 s each on 8 vCPUs (AMD EPYC).", "rev-vdW-DF2 single point of a molecule in our DFT code, with a search for lower electronic states, 6 runs (2 to 13 atoms): 18 to 33 s each on 8 vCPUs (AMD EPYC).", "RPBE single point of a molecule in our DFT code, with a search for lower electronic states, 6 runs (2 to 13 atoms): 9 to 19 s each on 8 vCPUs (AMD EPYC).", "HSE06-D3(BJ) single point of a molecule in our DFT code, with a search for lower electronic states, 6 runs (2 to 13 atoms): 19 to 41 s each on 8 vCPUs (AMD EPYC).", "ωB97M-V single point of a molecule in our DFT code, with a search for lower electronic states, 3 runs (2 to 5 atoms): 57 to 72 s each on 8 vCPUs (AMD EPYC).", "HSE06-D3(BJ) single point in our DFT code, with a search for lower electronic states, 2 runs (105 atoms): 15 to 19 s each on one H200.", "a run of our DFT code that needed more memory, 3 runs (9 to 13 atoms): 31 to 49 s each on 8 vCPUs (AMD EPYC).", "ωB97M-V single point of a molecule in our DFT code, with a search for lower electronic states, 3 runs (9 to 13 atoms): 19 to 24 s each on one H200.", "r²SCAN+rVV10 single point of the bulk crystal in our DFT code, with a search for lower electronic states (3 atoms): 4 s on 16 vCPUs (AMD EPYC).", "rev-vdW-DF2 single point of the bulk crystal in our DFT code, with a search for lower electronic states (3 atoms): 3 s on 16 vCPUs (AMD EPYC).", "RPBE single point of the bulk crystal in our DFT code, with a search for lower electronic states (3 atoms): 4 s on 16 vCPUs (AMD EPYC).", "HSE06-D3(BJ) single point of the bulk crystal in our DFT code, with a search for lower electronic states (3 atoms): 34 s on 16 vCPUs (AMD EPYC).", "ωB97M-V single point of the bulk crystal in our DFT code, with a search for lower electronic states (3 atoms): 17 s on one H200."]}